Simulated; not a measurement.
{"formula": "Cu3Sn", "space_group": "Pmmn", "property": "Seebeck coefficient against doping and temperature", "of": {"carriers": "electrons"}, "method": {"name": "Boltzmann equation at a constant relaxation time, on r²SCAN's bands with spin–orbit coupling", "program": "The DFT code and BoltzTraP2 26.3.1", "known_error": "In our tests on six undoped semimetals at 300 K, it had the wrong sign in four, and missed the measured coefficients by 9 to 177 μV/K. In later tests with the DFT code on ScAs and WSi₂, whose bands overlap by over 1 eV, it had the right signs, and missed their small coefficients by up to 7 μV/K. Our only test on a doped crystal whose bands overlap by over 0.1 eV in r²SCAN was Cu₃SbSe₄, which is really a semiconductor, and there it missed measured coefficients by up to 340 μV/K."}, "notes": ["Each mass is that of one parabolic band with as many electrons and the same conductivity or Seebeck coefficient. Those are of the electrons alone, and count the undoped crystal's own among them.", "The values without an axis are for grains of all orientations side by side.", "While one sign of carrier conducts, the coefficient depends on how the relaxation time changes with energy, and not on its length. The second set of values has scattering in proportion to the density of states, which in doped crystals missed measurements by more, nearly always falling short, and sometimes had the wrong sign. Among undoped semimetals it had the measured sign in CoSi, NbP, NbAs, TaAs and ScAs, but on r²SCAN's bands not in Fe₂VAl.", "Doping only moves the Fermi level in the static crystal's bands, which is crude at 10²¹ per cm³. Phonon drag and polarons are left out, and whether the crystal can be so doped or so heated isn't calculated.", "The remaining notes are on the crystal's structure and ground state.", "r²SCAN puts grey tin, the reference for Sn, about 0.1 eV per atom too far below white tin, the metal (against the real difference in Mehl et al., arXiv:2010.07168). So a metal's formation energy can be about 0.1 eV too high for each Sn atom, as our fit to measured intermetallics also finds, with a wide scatter. That changes its energy above the hull only where elemental Sn is a competing phase."], "caution": "Some of these results are doubtful; see the notes after them.", "structure": {"origin_choice": 2, "cell": {"a": 4.288, "b": 5.46, "c": 4.792}, "sites": [["Cu", "2a", 0.25, 0.25, 0.201], ["Cu", "4e", 0.25, 0.503, 0.6553], ["Sn", "2b", 0.25, 0.75, 0.1578]], "relaxed_in": "r²SCAN", "starting_structure": "a calculated one from the Materials Project"}, "values": {"seebeck_coefficient_microvolt_per_K": null}, "ground_state": {"method": "r²SCAN", "program": "dft", "energy_above_hull_meV_per_atom": 32, "magnetic_order": "none"}, "notes_on_the_results": {"notes": ["The interpolation misses further points by about 25 meV and puts a band edge 180 meV beyond every calculated level, which is more than our check allows. So the figures are only a guide, and aren't counted as this crystal's values.", "The undoped crystal's own electrons and holes change the coefficient by 10 μV/K or more up to 10²¹ per cm³ at 300 K, up to 10²¹ at 600 K and up to 10²¹ at 900 K, and the second set's often at heavier doping and lower temperature too. Those values, of which some even have their sign reversed, hang on the overlap, and on giving electrons and holes the same relaxation time. r²SCAN can close a real gap.", "The bands have an overlap of 3.96 eV, against an overlap of 3.94 eV without spin–orbit coupling. A narrow gap or an overlap can change much with the method, and these results with it.", "Within 0.3 eV of their bottom, the conduction bands have minima at the zone-boundary point k = (0.5, 0.5, 0.5) (one valley). Here k is in the reciprocal axes of the conventional cell. Valleys with a barrier of under 15 meV between them count as one.", "BoltzTraP2 interpolated the bands from 841 k-points that symmetry leaves distinct, and misses further points in and around the overlap by about 25 meV.", "If the real crystal has a gap, even HSE06 may leave it too narrow or closed, since the structure was relaxed without one, which can move the bonds that set it.", "The undoped values hang on the overlap, and the coefficient above all on the assumption that electrons and holes have the same relaxation time. At 300, 600 and 900 K the two sets disagree even in its sign, so the bands alone don't settle it.", "No doping that was calculated gives the coefficient the carriers' own sign, so they have no power factor.", "The remaining notes are on the crystal's structure and ground state.", "Another structure of this formula, one from the Materials Project in space group P6_3/mmc, lies 5 meV per atom below the crystal."]}, "run_times": {"this_property": ["r²SCAN+SOC single point with band energies, 5 runs (8 atoms, 448 k-points): from 21 s (bands at 72 k-points) to 58 s (bands at 138 k-points) on 16 vCPUs, summing to 3.3 min.", "BoltzTraP2, band interpolation and Boltzmann transport (8 atoms, 23 bands, 841 irreducible k-points): 48 s on 4 vCPUs (AMD EPYC).", "BoltzTraP2, band interpolation and search for valleys (8 atoms, 23 bands, 841 irreducible k-points): 32 s on 4 vCPUs (AMD EPYC).", "Together these used 58 vCPU-minutes."]}}